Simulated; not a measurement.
{"formula": "MnIn2AlS6", "space_group": "C2/c", "property": "orbital make-up of the electronic states", "method": {"name": "r²SCAN, with Löwdin's projections of the states", "program": "our DFT code", "known_error": "In our tests on 61 crystals, our DFT code and VASP agreed within 0.05 eV on a centre and 1 point on a share nine times in ten, but another choice of orbitals often changes a share by 10 to 60% of itself, and typically moves a centre by 0.1 eV, or by 0.3 for an early metal's d and 0.7 for a metal's p."}, "notes": ["Our DFT code projects the states on free atoms' orbitals, made orthogonal by Löwdin's method, and our own script averages over energy, so counts and shares are approximate.", "A shell's centre is the mean energy of the middle 80% of its filled states, over all its element's atoms, and its marks are the means around their 10% and 90% points. Its count includes its share of the bonds, so a formally empty shell has one too.", "The shares of the highest filled and the lowest empty state are means over any states that are degenerate with them. Those within 0.3 eV can differ, since a flatter band nearby can outweigh that state.", "The rest of the states lies in shells that aren't named, such as most elements' outer s, or in no orbital, as between the atoms. Most metals' empty p shells aren't projected on, so their neighbours' counts and shares take in part of that weight.", "These states are calculated without spin–orbit coupling, which would split In 5p.", "The remaining notes are on the crystal's structure and ground state.", "r²SCAN can choose the wrong magnetic order, or give one to a crystal that really has none."], "caution": "The crystal's structure or ground state is in some doubt; see the notes after the results.", "structure": {"cell": {"a": 11.94, "b": 10.813, "c": 6.6, "beta": 95.35}, "sites": [["Mn", "4e", 0, 0.0855, 0.25], ["In", "8f", 0.1824, 0.4018, 0.2855], ["Al", "4e", 0, 0.7521, 0.25], ["S", "8f", 0.108, 0.0823, 0.6238], ["S", "8f", 0.1115, 0.2256, 0.0811], ["S", "8f", 0.1297, 0.3946, 0.6373]], "relaxed_in": "r²SCAN", "starting_structure": "a calculated one from the Alexandria database"}, "values": {"filled_shells": {"Mn 3d": {"electrons_per_atom": 5.2, "centre_eV": -3.14, "lower_mark_eV": -4.5, "upper_mark_eV": -1.3}, "In 5s": {"electrons_per_atom": 0.9, "centre_eV": -6.63, "lower_mark_eV": -13.0, "upper_mark_eV": -3.3}, "In 5p": {"electrons_per_atom": 1.5, "centre_eV": null, "lower_mark_eV": null, "upper_mark_eV": -1.8}, "Al 3p": {"electrons_per_atom": 1.7, "centre_eV": null, "lower_mark_eV": null, "upper_mark_eV": -2.3}, "S 3p": {"electrons_per_atom": 4.7, "centre_eV": -2.71, "lower_mark_eV": -5.5, "upper_mark_eV": -0.8}}, "shares_within_0.3_eV_of_the_valence_band_top_percent": {"S 3p": 73, "Mn 3d": 20, "In 5p": 2, "In 5s": 1, "the rest": 4}, "shares_within_0.3_eV_of_the_conduction_band_bottom_percent": {"S 3p": 56, "Mn 3d": 32, "In 5p": 3, "In 5s": 2, "Al 3p": 1, "the rest": 6}, "shares_of_the_highest_filled_state_percent": {"S 3p": 75, "Mn 3d": 19, "In 5p": 2, "the rest": 3}, "shares_of_the_lowest_empty_state_percent": {"S 3p": 53, "Mn 3d": 33, "In 5p": 3, "In 5s": 2, "Al 3p": 1, "the rest": 8}}, "ground_state": {"method": "r²SCAN", "program": "our DFT code", "energy_above_hull_meV_per_atom": 84, "magnetic_order": "antiferromagnetic"}, "notes_on_the_results": {"notes": ["Part of In 5p lies far down, among the s bands, which pull its lower mark down to −13.0 eV, and can pull its centre too, which comes out at −5.94 eV, so neither is given as a value.", "Part of Al 3p lies far down, among the s bands, which pull its lower mark down to −13.1 eV, and can pull its centre too, which comes out at −7.30 eV, so neither is given as a value.", "Energies are from the valence-band top, and states are counted down to −12 eV, or −17 for In 5s, In 5p, Al 3p and S 3p. A shell may have gaps between its marks, so its centre is a mean and needn't be a level. Weight in a distant band can pull a mark far out, and the centre too.", "The remaining notes are on the crystal's structure and ground state.", "In its magnetic order, a distortion strains the crystal by up to 0.2%, which is averaged out in the structure that is given.", "Without a U, the gap in r²SCAN of a compound with moments on an open d shell can be several times too narrow."]}, "run_times": {"this_property": ["Our DFT code, r²SCAN single point with density of states (40 atoms, 36 k-points, 252-point k-mesh for the density of states, spin-polarised): 8.2 min on 16 vCPUs (AMD EPYC)."]}}